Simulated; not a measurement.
{"formula": "Ca3LaZn8", "space_group": "P3m1", "property": "orbital make-up of the electronic states", "method": {"name": "r²SCAN, with Löwdin's projections of the states", "program": "our DFT code", "known_error": "In our tests on 61 crystals, our DFT code and VASP agreed within 0.05 eV on a centre and 1 point on a share nine times in ten, but another choice of orbitals often changes a share by 10 to 60% of itself, and typically moves a centre by 0.1 eV, or by 0.3 for an early metal's d and 0.7 for a metal's p."}, "notes": ["Our DFT code projects the states on free atoms' orbitals, made orthogonal by Löwdin's method, and our own script averages over energy, so counts and shares are approximate.", "A shell's centre is the mean energy of the middle 80% of its filled states, over all its element's atoms, and its marks are the means around their 10% and 90% points. Its count includes its share of the bonds, so a formally empty shell has one too.", "In our tests against measurement (in arXiv:1505.05245 and arXiv:2007.11150), r²SCAN put the d states of Zn and Cd 1.6 to 3.2 eV too high.", "Energies are from the Fermi level, and states are counted down to −12 eV, or −17 for La 5d and Zn 3d. A shell may have gaps between its marks, so its centre is a mean and needn't be a level. Weight in a distant band can pull a mark far out, and the centre too.", "Densities of states are of both spins, and are converged to about 5%, except beside narrow peaks and in dips. Those at the Fermi level are averaged over about 0.1 eV, so beside a steep edge they take in its tail.", "The empty d shell of Ca is projected on for the shares, and not for the counts.", "The d shells of Ca and La are wide enough to take in part of the neighbours' states, so their weight in the filled states and at the Fermi level can be too high.", "The f shell of La is empty in the free atom, so its count is mixed in from other states, and its weight in the filled states and at the Fermi level depends much on the projection."], "caution": "Some of these results are doubtful; see the notes after them.", "values": {"filled_shells": {"La 5d": {"electrons_per_atom": 3.3, "centre_eV": -1.91, "lower_mark_eV": -5.6, "upper_mark_eV": -0.3}, "La 4f": {"electrons_per_atom": 0.2, "centre_eV": -1.07, "lower_mark_eV": -4.5, "upper_mark_eV": -0.2}, "Zn 3d": {"electrons_per_atom": 10.0, "centre_eV": -7.36, "lower_mark_eV": -7.8, "upper_mark_eV": -7.0}}, "states_at_the_fermi_level_per_eV_per_atom": 0.42, "mean_states_per_eV_per_atom_in_ranges_from_the_fermi_level": {"−1.5 to 0 eV": 0.48, "−0.3 to 0 eV": 0.43, "0 to 0.3 eV": 0.45, "0 to 1.5 eV": 0.53}, "shares_at_the_fermi_level_percent": {"Ca 3d": 31, "La 5d": 17, "La 4f": 2, "Zn 3d": 1, "the rest": 48}, "states_at_the_fermi_level_per_eV_per_atom_of_its_element": {"Ca 3d": 0.52, "La 5d": 0.84, "La 4f": 0.12, "Zn 3d": 0.008}}, "structure": {"cell": {"a": 5.604, "c": 8.773}, "sites": [["Ca", "1a", 0, 0, 0], ["Ca", "1a", 0, 0, 0.384], ["Ca", "1b", "1/3", "2/3", 0.4952], ["La", "1b", "1/3", "2/3", 0.8864], ["Zn", "1c", "2/3", "1/3", 0.4424], ["Zn", "1c", "2/3", "1/3", 0.9391], ["Zn", "3d", 0.505, 0.495, 0.1939], ["Zn", "3d", 0.8309, 0.1691, 0.6892]], "relaxed_in": "r²SCAN", "starting_structure": "a calculated one from the Alexandria database"}, "ground_state": {"method": "r²SCAN", "program": "our DFT code", "energy_above_hull_meV_per_atom": 37, "magnetic_order": "none"}, "notes_on_the_results": {"notes": ["Within 1.5 eV of the Fermi level the density of states, per eV and atom and averaged over about 0.1 eV, is highest (0.76) at the upper end of that range. Within 1.5 eV of the Fermi level it is lowest (0.31) at the lower end of that range.", "The rest of the states lies in shells that aren't named, such as most elements' outer s, or in no orbital, as between the atoms. At the Fermi level it is so large that the named shells are a poor description. Most metals' empty p shells aren't projected on, so their neighbours' counts and shares take in part of that weight."]}, "run_times": {"this_property": ["Our DFT code, r²SCAN single point with density of states, 2 runs (12 atoms, 256 k-points, 1,568-point k-mesh for the density of states): 39 to 49 s each on 16 vCPUs (AMD EPYC).", "Of these, the runs added for the analysis of the shells (methods run: r²SCAN) used 10 vCPU-minutes.", "Of these, the runs added for the analysis of the Fermi level (methods run: r²SCAN) used 13 vCPU-minutes.", "A calculation may also rest on runs that weren't added for it."]}}